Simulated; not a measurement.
{"formula": "Ca2RhCu3Ge4", "space_group": "P-4m2", "property": "Bader charges", "method": {"name": "r²SCAN, with Bader's analysis of the density", "program": "our DFT code", "known_error": "In our tests on over 100 crystals, our DFT code's and VASP's mean charges of an element differed by 0.01 e in the median, and by about 0.3 e at most, in perchlorates, where our DFT code's match a calculation with all the electrons."}, "notes": ["Sites are numbered by element in the order of the structure's list, and are given only where an element's atoms differ by 0.05 e or more.", "A Bader charge is not an oxidation state: in a salt it's usually smaller, and in an alloy it also counts how the atoms share the space.", "Our own script averages the atoms' charges, and gives any maximum of the density on a bond between two like atoms of a non-metal or metalloid to those atoms.", "Electrons between the atoms, as in an electride, count as an atom's unless the density has a maximum there."], "structure": {"cell": {"a": 4.14, "c": 10.157}, "sites": [["Ca", "2g", 0, 0.5, 0.2511], ["Rh", "1a", 0, 0, 0], ["Cu", "1b", 0.5, 0.5, 0], ["Cu", "2g", 0, 0.5, 0.6338], ["Ge", "1c", 0.5, 0.5, 0.5], ["Ge", "1d", 0, 0, 0.5], ["Ge", "2g", 0, 0.5, 0.8709]], "relaxed_in": "r²SCAN", "starting_structure": "a calculated one from the Alexandria database"}, "values": {"mean_charges_e": {"Ca": 1.41, "Rh": -0.73, "Cu": -0.27, "Ge": -0.32}, "charges_of_unlike_sites_e": {"Cu1": -0.1, "Cu2": -0.35}, "mean_basin_volumes_Å3": {"Ca": 13.5, "Rh": 20.5, "Cu": 15.6, "Ge": 19.9}}, "ground_state": {"method": "r²SCAN", "program": "our DFT code", "energy_above_hull_meV_per_atom": 72, "magnetic_order": "none"}, "run_times": {"this_property": ["Our DFT code, r²SCAN single point with Bader charges (10 atoms, 486 k-points): 72 s on 4 vCPUs (Intel Xeon)."]}}